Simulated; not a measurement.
{"formula": "Hg7InS6Cl5", "space_group": "P-1", "property": "relaxed structure and ground state", "method": {"name": "revPBE+D3", "program": "dft", "in_general": "The crystal is relaxed with density functional theory in a plane-wave PAW code, using revPBE+D3, with spin. That is revPBE, a GGA functional, with the D3(BJ) correction for dispersion forces. DFT starts from a learned potential's guess (PET-MAD or PET-OMat) where that lies near the starting structure, and from the starting structure too where the guess goes far. A few collinear magnetic orders are tried wherever a moment survives, and the relaxation keeps the starting symmetry unless such an order lowers it. All this is at 0 K, for perfectly ordered crystals, without zero-point energy, spin–orbit coupling or a Hubbard U."}, "values": {"volume_Å3_per_atom": 24.99, "density_g_per_cm3": 6.6, "formation_energy_eV_per_atom": -0.513, "band_gap_eV": 1.55, "least_direct_gap_eV": 1.59, "magnetic_order": "none"}, "structure": {"cell": {"a": 7.441, "b": 10.269, "c": 13.787, "alpha": 108.62, "beta": 105.28, "gamma": 93.85}, "sites": [["Hg", "1a", 0, 0, 0], ["Hg", "1h", 0.5, 0.5, 0.5], ["Hg", "2i", 0.0184, 0.3902, 0.6579], ["Hg", "2i", 0.2073, 0.3628, 0.9403], ["Hg", "2i", 0.2902, 0.1244, 0.5592], ["Hg", "2i", 0.3125, 0.7108, 0.9382], ["Hg", "2i", 0.3692, 0.96, 0.2328], ["Hg", "2i", 0.3765, 0.4627, 0.2283], ["In", "2i", 0.1193, 0.8634, 0.6778], ["S", "2i", 0.0386, 0.501, 0.8489], ["S", "2i", 0.129, 0.2934, 0.5036], ["S", "2i", 0.1324, 0.8305, 0.0669], ["S", "2i", 0.3656, 0.6307, 0.393], ["S", "2i", 0.3648, 0.2662, 0.0722], ["S", "2i", 0.3937, 0.9268, 0.5986], ["Cl", "2i", 0.0253, 0.917, 0.3262], ["Cl", "2i", 0.1365, 0.2103, 0.249], ["Cl", "2i", 0.2667, 0.6441, 0.6681], ["Cl", "2i", 0.3254, 0.9763, 0.8689], ["Cl", "2i", 0.4752, 0.3164, 0.8274]], "relaxed_in": "revPBE+D3", "starting_structure": "a measured one from the Crystallography Open Database", "before_relaxation": {"space_group": "P-1", "cell": {"a": 7.374, "b": 10.452, "c": 13.752, "alpha": 109.41, "beta": 105.26, "gamma": 93.75}, "sites": [["Hg", "1a", 0, 0, 0], ["Hg", "1h", 0.5, 0.5, 0.5], ["Hg", "2i", 0.0148, 0.3855, 0.6596], ["Hg", "2i", 0.2109, 0.3607, 0.9411], ["Hg", "2i", 0.2867, 0.1203, 0.5649], ["Hg", "2i", 0.3077, 0.7033, 0.9374], ["Hg", "2i", 0.3717, 0.9579, 0.2282], ["Hg", "2i", 0.3756, 0.4559, 0.2281], ["In", "2i", 0.1152, 0.8596, 0.675], ["S", "2i", 0.0421, 0.4943, 0.851], ["S", "2i", 0.1317, 0.2855, 0.5098], ["S", "2i", 0.1322, 0.8337, 0.0635], ["S", "2i", 0.3645, 0.6214, 0.3912], ["S", "2i", 0.3704, 0.2683, 0.071], ["S", "2i", 0.3945, 0.9292, 0.6024], ["Cl", "2i", 0.0248, 0.9227, 0.3256], ["Cl", "2i", 0.1414, 0.2077, 0.2518], ["Cl", "2i", 0.2512, 0.6418, 0.6649], ["Cl", "2i", 0.3202, 0.9719, 0.8652], ["Cl", "2i", 0.4873, 0.3219, 0.8307]]}}, "measured": ["Measured at an unlisted temperature: a = 7.374 Å, b = 10.452 Å, c = 13.752 Å, α = 109.41°, β = 105.26° and γ = 93.75° (Liu et al., Inorganic Chemistry, 2012; COD 4328966). The relaxed volume is 0.1% smaller. In the measured cell, the relaxed fractional coordinates put every atom within 0.14 Å of its measured place."], "notes_on_the_results": {"notes": ["Relaxed Hg₇InS₆Cl₅: space group P-1, 38 atoms in the primitive cell, 24.99 Å³ per atom, 6.60 g/cm³", "Neighbours: Hg1 and Hg2 have 2 S at 2.37 to 2.38 Å (180° apart) [2 more S at 3.39 to 3.42 Å]. Hg3 and Hg6 have 3 S at 2.42 to 2.73 Å and 2 Cl at 3.03 to 3.31 Å [more Cl from 3.48 Å]. Hg4 has 3 S (1 at 2.39, 1 at 2.42 and 1 at 3.07 Å, the nearest two 165° apart) and 1 Cl at 2.81 Å [HgS₃Cl, with angles of 81 to 165°]. Hg5 has 3 S (1 at 2.38, 1 at 2.39 and 1 at 3.24 Å, the nearest two 169° apart) and 2 Cl at 3.23 and 3.24 Å [1 more Cl at 3.43 Å]. Hg7 has 2 S at 2.39 Å (176° apart) and 4 Cl at 3.09 to 3.22 Å. Hg8 has 3 S (1 at 2.40, 1 at 2.41 and 1 at 3.08 Å, the nearest two 171° apart) and 3 Cl (1 at 2.86, 1 at 3.11 and 1 at 3.18 Å). In has 4 Cl (1 at 2.51, 2 at 2.55 and 1 at 2.57 Å) and 2 S at 2.62 and 2.69 Å [InCl₄S₂ octahedron, angles 81 to 98°]. S1 has 4 Hg (3 at 2.39 to 2.59 and 1 at 3.08 Å). S2 and S6 have 2 Hg at 2.38 to 2.42 Å and 1 In at 2.62 to 2.69 Å. S3 has 4 Hg (3 at 2.37 to 2.56 and 1 at 3.07 Å). S4 has 4 Hg (2 at 2.38 to 2.40, 1 at 2.73 and 1 at 3.24 Å, the nearest two 94° apart). S5 has 3 Hg (1 at 2.41, 1 at 2.42 and 1 at 2.44 Å). Cl1 has 1 In at 2.57 Å and 4 Hg (1 at 3.22, 2 at 3.23 and 1 at 3.24 Å). Cl2 has 1 In at 2.55 Å and 3 Hg (2 at 3.18 and 1 at 3.26 Å). Cl3 and Cl4 have 1 In at 2.51 to 2.55 Å and 2 Hg at 3.03 to 3.17 Å. Cl5 has 4 Hg at 2.81 to 3.31 Å. The shortest Hg–Hg distance is 3.50 Å and Hg–In 3.80 Å.", "Formation energy: −0.513 eV per atom, from bcc Hg (space group Im-3m; revPBE+D3 puts this form 12 meV per atom lower than α-Hg), fcc In (space group Fm-3m, not its usual form), orthorhombic S₈ (space group Fddd) and Cl₂ molecules.", "Magnetism: no moments survive from a start with parallel spins.", "Band gap (revPBE+D3): 1.55 eV, indirect, from the zone-boundary point k = (0, 0.5, −0.5) to Γ. The least direct gap is 1.59 eV, at Γ. Here k is in the reciprocal axes of the conventional cell."]}, "run_times": {"this_calculation": ["The learned potential PET-MAD, first guess at the structure, which DFT may not use (38 atoms): 15 s on 4 vCPUs (AMD EPYC).", "revPBE+D3 single point (38 atoms, 12 k-points, spin-polarised): 41 s on 16 vCPUs (Intel Xeon).", "revPBE+D3 relaxation, 2 runs (38 atoms): 60 s (12 k-points, 9 steps) and 78 s (54 k-points, 2 steps) on 16 vCPUs (Intel Xeon).", "revPBE+D3 single point with band energies, 2 runs (38 atoms, 12 k-points): 19 s (bands at 29 k-points) and 78 s (bands at 74 k-points) on 16 vCPUs.", "s-dftd3, D3 dispersion energies at several volumes (38 atoms): 2 s on 4 vCPUs (AMD EPYC).", "Together these used 75 vCPU-minutes."]}}